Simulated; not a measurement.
{"material": "CuAu(101) on Y₂SiO₅(001) (X2 oxyorthosilicate structure)", "family": "metal films on oxides and halides", "design": {"metal": "CuAu(101)", "substrate": "Y2SiO5(001)"}, "interface": "CuAu(101) on Y₂SiO₅(001) (X2 oxyorthosilicate structure)", "metal_structure": "L1₀", "model": "A clean film on a clean face, at 0 K. It is strained to a common cell with at least six of its atoms to a layer, and never to a smaller one or a multiple of that, even where the two lattices match, so it usually meets the face at many different sites. The work of adhesion is the work to part them, or twice the metal's surface energy if that is less. The contact angle follows from it by the Young–Dupré equation.", "method": "r²SCAN+rVV10 with PAW at 450 eV, in the DFT code. The learned potential PET-MAD searched for the face's reconstruction and the film's placing, and DFT relaxed the lowest that it found, with the ceramic's lower half held and the film's outer layers rigid. There is no dipole correction. Each material's crystal and surface energy, and an insulator's band edges, were calculated once beforehand, and aren't among this design's timed runs.", "check_against_measurements": {"summary": "The work of adhesion was compared with published wetting, mostly read at second hand (Harding 1970, Ogino 1973, Li 1992, Gladkikh 2015, and others). Nearly all is of liquid drops, whose works were divided by 0.78, the median ratio of the liquids' measured tensions to the calculated surface energies. On 46 pairs, changes were 0.73 J/m² off, against 0.84 for predicting none, but changes of substrate alone were no better than predicting none, and Fe, Co and Ni on silica came out about 1 J/m² too low. So the least change is supported only for a change of metal. A single contact angle, fitted to all pairs, does better, at 0.60. Pairs that reacted in the laboratory were left out, though some are allowed here, such as Ti on MgO. The angle was not scored, and the height and the barrier are unchecked. Three pairs that were found later, on Y₂O₃ and BaTiO₃, were missed by 0.4 to 0.6 J/m², and leave those figures nearly as they are. Only 16 of the listed crystals were compared, so the rest are unchecked, as are films of Sb, Bi and compounds.", "properties": {"work of adhesion": {"bar": "missed, with an error in a change of 0.73 J/m² where at most 0.45 was allowed, and 73% of signs right where 80% were needed", "least_change_taken_as_resolved": "0.8 J/m²"}}, "failed": {"a work of adhesion's change between two substrates": "an error in a change of 0.68 J/m², against a bar of 0.45 and 0.60 for predicting no change"}}, "warnings": ["The film is perfectly ordered, and none of its elements is let gather at a face. Its contact angle is only formal."], "work_of_adhesion_J_per_m2": 0.86, "work_to_part_J_per_m2": 0.86, "work_to_part_before_sides_relax_J_per_m2": 1.18, "work_to_part_by_PET_MAD_J_per_m2": 0.56, "given_back_as_sides_relax_J_per_m2": {"film": 0.19, "ceramic": 0.13}, "contact_angle_degrees": 113, "metal_surface_energy_J_per_m2": 1.41, "ceramic_surface_energy_mean_of_both_faces_J_per_m2": 1.57, "first_layer_above_highest_ceramic_atom_angstrom": 2.15, "first_layer_to_nearest_ceramic_atom": {"Au–Y": {"least_angstrom": 2.78, "mean_angstrom": 3.5, "film_atoms": 11, "film_atoms_near_the_least": 3, "near_means_within_angstrom": 0.35}, "Au–O": {"least_angstrom": 2.38, "mean_angstrom": 3.18, "film_atoms": 11, "film_atoms_near_the_least": 2, "near_means_within_angstrom": 0.35}, "Au–Si": {"least_angstrom": 3.48, "mean_angstrom": 4.34, "film_atoms": 11, "film_atoms_near_the_least": 2, "near_means_within_angstrom": 0.35}, "Cu–Y": {"least_angstrom": 2.79, "mean_angstrom": 3.45, "film_atoms": 11, "film_atoms_near_the_least": 3, "near_means_within_angstrom": 0.35}, "Cu–O": {"least_angstrom": 1.96, "mean_angstrom": 2.92, "film_atoms": 11, "film_atoms_near_the_least": 4, "near_means_within_angstrom": 0.35}, "Cu–Si": {"least_angstrom": 3.16, "mean_angstrom": 4.27, "film_atoms": 11, "film_atoms_near_the_least": 1, "near_means_within_angstrom": 0.35}}, "in_the_top_angstrom_of_a_cell_of_the_bare_face": "4 O and 1 Y", "area_angstrom2": 144.6, "film_principal_strains": [0.0375, -0.0185], "angle_as_laid_between_film_shortest_in_plane_bond_and_face_shortest_repeat_degrees": 47.1, "k_mesh": [2, 2, 1], "electron_barrier_with_HSE06_edges_eV": 3.71, "ceramic_HSE06_gap_on_its_mesh_eV": 6.59, "barrier_range_over_the_middle_atoms_eV": 0.68, "barrier_definition": "The bulk's HSE06 conduction edge, lined up on the electrostatic potential at the slab's middle atoms, less the slab's r²SCAN+rVV10 Fermi level. The range is the span of those atoms' line-ups. That span is between single sites of a thin, relaxed slab, and isn't the mean's error. In 173 test designs the innermost atoms alone moved the mean by at most about 0.25 eV.", "bulk_HSE06_and_r2SCAN_edges_seconds_on_16_CPUs": 223, "crystals": ["Y₂SiO₅ is indexed in C2/c, with a = 14.403 Å, b = 6.693 Å, c = 10.373 Å, β = 122.2°, as DFT relaxed it. It started from the Crystallography Open Database's entry 1542007, which PET-MAD relaxed first.", "CuAu is indexed in P4/mmm, with a = 2.845 Å, c = 3.533 Å, as DFT relaxed it. It started from the Crystallography Open Database's entry 9004223, which PET-MAD relaxed first."], "structure_relaxed_by_PET_MAD": {"cell_angstrom": [[-10.761, 6.069, 0.0], [-2.3, -12.139, 0.0], [0.0, 0.0, 27.597]], "elements": ["Y", "Y", "Y", "O", "O", "O", "O", "O", "O", "O", "O", "O", "Y", "Y", "Y", "O", "O", "O", "O", "O", "O", "Si", "Si", "Si", "Si", "Si", "Si", "O", "O", "O", "O", "O", "O", "Y", "Y", "Y", "O", "O", "O", "O", "O", "O", "O", "O", "O", "Y", "Y", "Y", "Y", "Y", "Y", "O", "O", "O", "O", "O", "O", "O", "O", "O", "Y", "Y", "Y", "O", "O", "O", "O", "O", "O", "Si", "Si", "Si", "Si", "Si", "Si", "O", "O", "O", "O", "O", "O", "Y", "Y", "Y", "O", "O", "O", "O", "O", "O", "O", "O", "O", "Y", "Y", "Y", "Cu", "Cu", "Cu", "Cu", "Cu", "Cu", "Cu", "Cu", "Cu", "Cu", "Cu", "Au", "Au", "Au", "Au", "Au", "Au", "Au", "Au", "Au", "Au", "Au", "Cu", "Cu", "Cu", "Cu", "Cu", "Cu", "Cu", "Cu", "Cu", "Cu", "Cu", "Au", "Au", "Au", "Au", "Au", "Au", "Au", "Au", "Au", "Au", "Au", "Cu", "Cu", "Cu", "Cu", "Cu", "Cu", "Cu", "Cu", "Cu", "Cu", "Cu", "Au", "Au", "Au", "Au", "Au", "Au", "Au", "Au", "Au", "Au", "Au", "Cu", "Cu", "Cu", "Cu", "Cu", "Cu", "Cu", "Cu", "Cu", "Cu", "Cu", "Au", "Au", "Au", "Au", "Au", "Au", "Au", "Au", "Au", "Au", "Au"], "positions_angstrom": [[-3.881, -7.128, 5.669], [-9.522, 5.011, 5.669], [-6.701, -1.059, 5.669], [-8.947, -0.247, 5.5], [-6.126, -6.316, 5.5], [-1.006, -0.247, 5.5], [-2.956, -9.04, 5.752], [-8.597, 3.099, 5.752], [-5.777, -2.97, 5.752], [-11.09, -5.138, 6.25], [-5.97, 0.931, 6.25], [-3.149, -5.138, 6.25], [-7.146, -4.426, 6.514], [-4.325, -10.495, 6.514], [-9.966, 1.644, 6.514], [-10.925, -1.92, 6.462], [-8.105, -7.99, 6.462], [-2.985, -1.92, 6.462], [-8.233, -2.395, 6.711], [-5.413, -8.464, 6.711], [-11.054, 3.674, 6.711], [-9.483, -1.318, 6.63], [-6.663, -7.388, 6.63], [-1.542, -1.318, 6.63], [-10.447, -5.522, 7.696], [-5.326, 0.547, 7.696], [-2.506, -5.522, 7.696], [-2.897, -7.14, 7.769], [-10.838, -7.14, 7.769], [-5.717, -1.07, 7.769], [-8.87, -5.231, 7.824], [-3.75, 0.838, 7.824], [-11.691, 0.838, 7.824], [-12.323, -3.008, 7.683], [-7.203, 3.062, 7.683], [-4.382, -3.008, 7.683], [-9.261, -0.473, 8.027], [-6.441, -6.542, 8.027], [-1.32, -0.473, 8.027], [-6.436, -3.737, 8.432], [-3.616, -9.806, 8.432], [-9.256, 2.332, 8.432], [-11.341, -4.798, 8.832], [-6.22, 1.272, 8.832], [-3.4, -4.798, 8.832], [-7.558, -1.705, 9.018], [-4.737, -7.774, 9.018], [-10.378, 4.365, 9.018], [-7.452, -5.251, 9.632], [-2.33, 0.829, 9.631], [-10.274, 0.806, 9.655], [-11.716, -2.235, 9.704], [-8.869, -8.36, 9.709], [-3.717, -2.234, 9.662], [-8.56, -3.265, 10.297], [-5.785, -9.33, 10.347], [-0.591, -3.231, 10.371], [-8.559, -0.446, 10.641], [-5.738, -6.484, 10.613], [-0.486, -0.211, 10.457], [-10.645, -3.949, 10.988], [-5.551, 2.052, 10.987], [-2.67, -3.904, 10.962], [-3.349, -7.876, 10.91], [-8.942, 4.256, 10.905], [-6.127, -1.803, 10.841], [-9.315, -5.974, 10.86], [-4.186, 0.094, 10.874], [-1.402, -5.942, 10.908], [-1.763, -7.571, 10.901], [-9.657, -7.595, 10.893], [-4.546, -1.52, 10.852], [-5.439, -5.683, 12.001], [-2.643, -11.737, 11.95], [-8.363, 0.307, 12.075], [-6.746, -4.669, 12.001], [-3.972, -10.748, 11.988], [-9.664, 1.307, 12.044], [-12.017, -5.023, 12.313], [-6.96, 0.989, 12.28], [-4.027, -5.03, 12.18], [-7.729, -2.671, 12.243], [-4.978, -8.774, 12.289], [-10.473, 3.381, 12.342], [-11.718, -1.992, 12.235], [-8.841, -8.068, 12.236], [-3.751, -2.05, 12.181], [-9.266, -4.06, 12.903], [-4.211, 1.88, 13.033], [-1.322, -3.986, 13.113], [-8.837, -0.847, 13.185], [-5.847, -6.758, 13.193], [-0.871, -0.823, 12.923], [-8.304, -6.014, 12.962], [-3.121, -0.082, 12.974], [-11.24, 0.022, 13.06], [-12.137, 2.586, 15.044], [-12.413, -4.326, 15.427], [-13.955, 5.078, 15.624], [-10.187, 0.806, 15.673], [-14.173, -2.191, 15.435], [-18.026, -4.635, 14.836], [-16.052, 0.079, 15.179], [-19.724, -2.508, 15.359], [-17.615, 2.419, 15.45], [-10.668, -6.442, 15.47], [-19.425, 4.725, 15.242], [-13.555, -6.886, 15.453], [-11.515, -1.823, 15.484], [-15.182, -4.587, 15.483], [-11.636, -8.897, 15.346], [-13.381, 0.257, 15.438], [-16.986, -2.388, 15.57], [-14.977, 2.57, 15.376], [-18.743, -0.136, 15.732], [-16.616, 4.878, 15.277], [-9.705, -3.954, 15.329], [-18.307, 7.143, 15.359], [-12.905, -8.169, 17.633], [-10.853, -3.227, 17.617], [-14.667, -5.956, 17.674], [-8.813, 1.808, 17.655], [-12.625, -0.942, 17.694], [-16.351, -3.71, 17.716], [-14.397, 1.283, 17.647], [-18.076, -1.51, 17.785], [-16.118, 3.508, 17.607], [-19.988, 0.82, 17.713], [-17.873, 5.697, 17.578], [-13.35, 3.684, 17.645], [-13.626, -3.449, 17.687], [-15.157, 5.97, 17.678], [-11.659, 1.528, 17.629], [-15.358, -1.191, 17.622], [-19.09, -3.965, 17.552], [-17.091, 1.014, 17.66], [-10.126, -7.854, 17.68], [-18.867, 3.237, 17.578], [-11.941, -5.691, 17.654], [-9.875, -0.72, 17.681], [-12.855, 2.345, 19.881], [-13.131, -4.828, 19.881], [-14.602, 4.552, 19.881], [-11.107, 0.138, 19.881], [-14.879, -2.621, 19.881], [-16.35, 6.759, 19.881], [-16.626, -0.414, 19.881], [-20.397, -3.173, 19.881], [-18.374, 1.793, 19.881], [-11.384, -7.035, 19.881], [-9.36, -2.069, 19.881], [-14.143, -7.311, 19.881], [-12.119, -2.345, 19.881], [-15.891, -5.104, 19.881], [-10.096, 2.621, 19.881], [-13.867, -0.138, 19.881], [-17.638, -2.897, 19.881], [-15.614, 2.069, 19.881], [-19.386, -0.69, 19.881], [-17.362, 4.276, 19.881], [-10.372, -4.552, 19.881], [-19.109, 6.483, 19.881], [-11.371, 3.43, 22.097], [-11.647, -3.743, 22.097], [-15.419, -6.502, 22.097], [-9.624, 1.223, 22.097], [-13.395, -1.536, 22.097], [-17.166, -4.294, 22.097], [-15.142, 0.671, 22.097], [-18.914, -2.087, 22.097], [-16.89, 2.878, 22.097], [-9.9, -5.95, 22.097], [-18.637, 5.086, 22.097], [-14.13, 3.154, 22.097], [-14.407, -4.019, 22.097], [-15.878, 5.361, 22.097], [-12.383, 0.947, 22.097], [-16.154, -1.812, 22.097], [-17.626, 7.568, 22.097], [-17.902, 0.396, 22.097], [-10.912, -8.433, 22.097], [-19.649, 2.603, 22.097], [-12.659, -6.226, 22.097], [-10.636, -1.26, 22.097]]}, "structure_relaxed_by_DFT": {"cell_angstrom": [[-10.761, 6.069, 0.0], [-2.3, -12.139, 0.0], [0.0, 0.0, 27.597]], "elements": ["Y", "Y", "Y", "O", "O", "O", "O", "O", "O", "O", "O", "O", "Y", "Y", "Y", "O", "O", "O", "O", "O", "O", "Si", "Si", "Si", "Si", "Si", "Si", "O", "O", "O", "O", "O", "O", "Y", "Y", "Y", "O", "O", "O", "O", "O", "O", "O", "O", "O", "Y", "Y", "Y", "Y", "Y", "Y", "O", "O", "O", "O", "O", "O", "O", "O", "O", "Y", "Y", "Y", "O", "O", "O", "O", "O", "O", "Si", "Si", "Si", "Si", "Si", "Si", "O", "O", "O", "O", "O", "O", "Y", "Y", "Y", "O", "O", "O", "O", "O", "O", "O", "O", "O", "Y", "Y", "Y", "Cu", "Cu", "Cu", "Cu", "Cu", "Cu", "Cu", "Cu", "Cu", "Cu", "Cu", "Au", "Au", "Au", "Au", "Au", "Au", "Au", "Au", "Au", "Au", "Au", "Cu", "Cu", "Cu", "Cu", "Cu", "Cu", "Cu", "Cu", "Cu", "Cu", "Cu", "Au", "Au", "Au", "Au", "Au", "Au", "Au", "Au", "Au", "Au", "Au", "Cu", "Cu", "Cu", "Cu", "Cu", "Cu", "Cu", "Cu", "Cu", "Cu", "Cu", "Au", "Au", "Au", "Au", "Au", "Au", "Au", "Au", "Au", "Au", "Au", "Cu", "Cu", "Cu", "Cu", "Cu", "Cu", "Cu", "Cu", "Cu", "Cu", "Cu", "Au", "Au", "Au", "Au", "Au", "Au", "Au", "Au", "Au", "Au", "Au"], "positions_angstrom": [[-3.881, -7.128, 5.669], [-9.522, 5.011, 5.669], [-6.701, -1.059, 5.669], [-8.947, -0.247, 5.5], [-6.126, -6.316, 5.5], [-1.006, -0.247, 5.5], [-2.956, -9.04, 5.752], [-8.597, 3.099, 5.752], [-5.777, -2.97, 5.752], [-11.09, -5.138, 6.25], [-5.97, 0.931, 6.25], [-3.149, -5.138, 6.25], [-7.146, -4.426, 6.514], [-4.325, -10.495, 6.514], [-9.966, 1.644, 6.514], [-10.925, -1.92, 6.462], [-8.105, -7.99, 6.462], [-2.985, -1.92, 6.462], [-8.233, -2.395, 6.711], [-5.413, -8.464, 6.711], [-11.054, 3.674, 6.711], [-9.483, -1.318, 6.63], [-6.663, -7.388, 6.63], [-1.542, -1.318, 6.63], [-10.447, -5.522, 7.696], [-5.326, 0.547, 7.696], [-2.506, -5.522, 7.696], [-2.897, -7.14, 7.769], [-10.838, -7.14, 7.769], [-5.717, -1.07, 7.769], [-8.87, -5.231, 7.824], [-3.75, 0.838, 7.824], [-11.691, 0.838, 7.824], [-12.323, -3.008, 7.683], [-7.203, 3.062, 7.683], [-4.382, -3.008, 7.683], [-9.261, -0.473, 8.027], [-6.441, -6.542, 8.027], [-1.32, -0.473, 8.027], [-6.436, -3.737, 8.432], [-3.616, -9.806, 8.432], [-9.256, 2.332, 8.432], [-11.341, -4.798, 8.832], [-6.22, 1.272, 8.832], [-3.4, -4.798, 8.832], [-7.558, -1.705, 9.018], [-4.737, -7.774, 9.018], [-10.378, 4.365, 9.018], [-7.457, -5.256, 9.626], [-2.331, 0.824, 9.624], [-10.273, 0.803, 9.648], [-11.715, -2.242, 9.701], [-8.866, -8.352, 9.706], [-3.706, -2.231, 9.653], [-8.571, -3.274, 10.296], [-5.781, -9.334, 10.336], [-0.583, -3.236, 10.366], [-8.558, -0.469, 10.646], [-5.761, -6.516, 10.634], [-0.501, -0.234, 10.476], [-10.655, -3.953, 10.978], [-5.553, 2.055, 10.964], [-2.662, -3.9, 10.947], [-3.343, -7.875, 10.904], [-8.936, 4.26, 10.899], [-6.117, -1.816, 10.83], [-9.316, -5.968, 10.865], [-4.195, 0.096, 10.862], [-1.396, -5.945, 10.903], [-1.756, -7.572, 10.896], [-9.651, -7.591, 10.894], [-4.536, -1.52, 10.843], [-5.441, -5.675, 11.998], [-2.652, -11.738, 11.962], [-8.359, 0.306, 12.07], [-6.741, -4.656, 11.989], [-3.972, -10.74, 11.991], [-9.654, 1.311, 12.023], [-12.018, -5.03, 12.319], [-6.949, 0.977, 12.269], [-4.023, -5.03, 12.149], [-7.733, -2.656, 12.214], [-4.985, -8.757, 12.262], [-10.466, 3.384, 12.322], [-11.71, -1.996, 12.229], [-8.837, -8.065, 12.24], [-3.736, -2.041, 12.173], [-9.254, -4.056, 12.921], [-4.226, 1.896, 12.984], [-1.304, -3.992, 13.094], [-8.833, -0.842, 13.184], [-5.834, -6.738, 13.208], [-0.877, -0.825, 12.942], [-8.287, -6.019, 12.953], [-3.134, -0.073, 12.962], [-11.222, 0.009, 13.046], [-12.109, 2.555, 15.008], [-12.387, -4.288, 15.371], [-13.914, 5.12, 15.613], [-10.153, 0.836, 15.641], [-14.153, -2.188, 15.402], [-18.089, -4.558, 14.727], [-16.058, 0.104, 15.145], [-19.708, -2.484, 15.316], [-17.565, 2.438, 15.438], [-10.648, -6.415, 15.452], [-19.394, 4.749, 15.228], [-13.529, -6.856, 15.408], [-11.497, -1.791, 15.465], [-15.186, -4.574, 15.457], [-11.637, -8.879, 15.34], [-13.39, 0.265, 15.424], [-16.967, -2.386, 15.557], [-14.932, 2.607, 15.348], [-18.733, -0.122, 15.711], [-16.592, 4.911, 15.295], [-9.664, -3.914, 15.261], [-18.31, 7.164, 15.364], [-12.879, -8.137, 17.602], [-10.83, -3.213, 17.565], [-14.65, -5.942, 17.622], [-8.791, 1.834, 17.63], [-12.603, -0.913, 17.664], [-16.305, -3.678, 17.698], [-14.371, 1.313, 17.62], [-18.03, -1.482, 17.747], [-16.093, 3.526, 17.58], [-19.971, 0.866, 17.662], [-17.846, 5.725, 17.569], [-13.334, 3.704, 17.605], [-13.605, -3.43, 17.633], [-15.143, 5.996, 17.643], [-11.642, 1.552, 17.578], [-15.33, -1.162, 17.565], [-19.062, -3.929, 17.504], [-17.08, 1.034, 17.611], [-10.108, -7.826, 17.631], [-18.854, 3.266, 17.53], [-11.931, -5.664, 17.6], [-9.868, -0.699, 17.634], [-12.879, 2.324, 19.812], [-13.156, -4.848, 19.812], [-14.627, 4.532, 19.812], [-11.132, 0.118, 19.812], [-14.903, -2.641, 19.812], [-16.374, 6.739, 19.812], [-16.65, -0.434, 19.812], [-20.422, -3.193, 19.812], [-18.398, 1.773, 19.812], [-11.408, -7.056, 19.812], [-9.384, -2.09, 19.812], [-14.167, -7.331, 19.812], [-12.144, -2.366, 19.812], [-15.915, -5.124, 19.812], [-10.12, 2.6, 19.812], [-13.891, -0.158, 19.812], [-17.662, -2.917, 19.812], [-15.639, 2.049, 19.812], [-19.41, -0.71, 19.812], [-17.386, 4.256, 19.812], [-10.396, -4.572, 19.812], [-19.134, 6.463, 19.812], [-11.396, 3.41, 22.028], [-11.672, -3.763, 22.028], [-15.443, -6.522, 22.028], [-9.648, 1.203, 22.028], [-13.419, -1.556, 22.028], [-17.19, -4.315, 22.028], [-15.167, 0.651, 22.028], [-18.938, -2.108, 22.028], [-16.914, 2.858, 22.028], [-9.924, -5.97, 22.028], [-18.662, 5.065, 22.028], [-14.155, 3.134, 22.028], [-14.431, -4.039, 22.028], [-15.902, 5.341, 22.028], [-12.407, 0.927, 22.028], [-16.179, -1.832, 22.028], [-17.65, 7.548, 22.028], [-17.926, 0.375, 22.028], [-10.936, -8.453, 22.028], [-19.674, 2.582, 22.028], [-12.684, -6.246, 22.028], [-10.66, -1.28, 22.028]]}, "run_times": ["search of a film's placings with PET-MAD (184 atoms): 200 s on 16 vCPUs (AMD EPYC).", "r²SCAN+rVV10 relaxation of a slab, 5 runs (88 to 184 atoms): 181 to 1,038 s each on 16 vCPUs (AMD EPYC, Intel Xeon).", "r²SCAN+rVV10 levels of a slab (184 atoms): 170 s on 16 vCPUs (AMD EPYC)."]}